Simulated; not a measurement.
{"formula": "Y2AgP2O", "space_group": "C2/m", "property": "refractive index and optical absorption", "method": {"name": "r²SCAN by independent particles, moved to HSE06's gap, without excitons, local fields, phonons or spin–orbit coupling", "program": "dft", "known_error": "In our tests on 54 crystals with direct gaps over 1.2 eV, it missed the refractive index measured below the gap by 3% on average, while Abbe numbers were about a quarter too high, and absorption near the edge was often only half the measured."}, "notes": ["The onsets share the error of HSE06's gap. In our tests on 80 compounds of Cu or Ag, HSE06 missed the measured gap by 0.35 eV on average, and was usually too narrow.", "Coordinates of k are in the reciprocal axes of the conventional cell.", "The remaining notes are on the crystal's structure and ground state.", "r²SCAN puts Cu's and Ag's filled d levels too high, so such a compound's gap is typically 0.6 to 1.1 eV too narrow, and can close."], "caution": "Some of these results are doubtful; see the notes after them.", "values": {"refractive_index_at_long_wavelengths": 3.76, "electronic_permittivity": 14.2, "refractive_index_at_589_nm": 3.81, "refractive_index_at_589_nm_by_polarisation": {"along b": 3.37, "at 30° from a": 4.01, "at 15° from c": 4.09}, "birefringence_at_long_wavelengths": 0.56, "birefringence_at_589_nm": 0.721, "abbe_number": null, "onset_of_direct_absorption_at_1_per_μm_eV": 0.43, "onset_above_band_gap_eV": 0.09, "onset_of_direct_absorption_at_10_per_μm_eV": 1.91, "direct_absorption_at_589_nm_per_μm": 20, "efficiency_of_an_ideal_solar_cell_0.5_μm_thick_by_direct_absorption_percent": 6.9}, "structure": {"cell": {"a": 14.785, "b": 4.062, "c": 10.634, "beta": 135.46}, "sites": [["Y", "4i", 0.124, 0, 0.3079], ["Y", "4i", 0.1809, 0, 0.7024], ["Ag", "4i", 0.3574, 0, 0.1042], ["P", "4i", 0.1432, 0, 0.0467], ["P", "4i", 0.4653, 0, 0.5651], ["O", "4i", 0.2863, 0, 0.6257]], "relaxed_in": "r²SCAN", "starting_structure": "a guess, made by putting other elements into a structure that a learned potential had relaxed, and scaling its cell"}, "ground_state": {"method": "r²SCAN", "program": "dft", "energy_above_hull_meV_per_atom": 92, "magnetic_order": "none"}, "notes_on_the_results": {"notes": ["Every transition is moved up by 0.24 eV, which makes the least direct gap 0.43 eV, as in HSE06. The band gap in HSE06 is 0.34 eV, and without phonons nothing is absorbed between the two.", "The transition across r²SCAN's least direct gap, at a point near k = (0, 0.01, 0), is weak: its Kane energy 2|p|²/m is 0.21 eV, as a mean over polarisations. The first transition at that point whose mean Kane energy is 1 eV or more lies 1.50 eV higher.", "Some polarisation reaches 1 per μm at 0.43 eV, and at 0.88 eV all of them do, a spread of 0.45 eV. The first polarisation lies nearly perpendicular to the ab plane and the last at 11° from a, 82° apart.", "Up to 7 eV, the mean ε₂, smoothed, has peaks of 5.3 at 0.6 eV, 9.5 at 2.5 eV, 11 at 3.3 eV and 13 at 4.3 eV.", "Light of 589 nm lies above the direct gap, so the index there is the real part of a complex one, which we haven't tested and which can change fast with the wavelength. The mean index doesn't rise from 656 nm to 486, where it is 3.96 and 3.58, so it has no Abbe number.", "Sunlight (AM1.5G) offers 67.9 mA/cm² above the band gap of 0.34 eV, of which a film 500 nm thick on a mirror, with no reflection at its front, absorbs 66.3 by direct transitions. With only the radiative loss of a perfect absorber with that gap, a film's efficiency would be 6.9%. That is as uncertain as the absorption near the edge.", "The shift exceeds the gap that it corrects, so the strength of the absorption near the edge is uncertain. Local fields, which are strong in a molecule or a molecular ion, would lower the index most along its bonds, and can halve the birefringence.", "The remaining notes are on the crystal's structure and ground state.", "The crystal's relaxation moved far from the starting structure."]}, "run_times": {"this_property": ["HSE06 single point with band energies, 4 runs (12 atoms, 81 k-points): from 37 s (bands at 15 k-points) to 48 s (bands at 14 k-points) on 16 vCPUs (AMD EPYC), summing to 2.9 min.", "HSE06 single point (12 atoms, 81 k-points): 85 s on 16 vCPUs (AMD EPYC).", "r²SCAN single point with independent-particle optics, 2 runs (12 atoms, 160 k-points): 44 s (1 k-point for the optics, 35 empty bands) and 41 min (65 empty bands) on 4 vCPUs (AMD EPYC).", "Together these used 3.9 vCPU-hours."]}}